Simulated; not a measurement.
{"series": "A molecule parts over two of the surface's atoms (the proton's relay: none; the surface: amorphous Al₂O₃ with 7.2 OH per nm²; the atoms to which its halves are drawn: Al and OH)", "what_changes": "the etchant", "about": "These values are gathered from the members' own records, and the series may have further members that aren't given here. A pair of members is compared in the methods that have both. The methods disagree on it if two put it in opposite orders, each by more than any stated margin, and it's otherwise too close to tell if one is within that margin. Signs are counted likewise. A percentage is null where the mean size is within the margin. Agreement between methods doesn't show that they're right.", "quantities": [{"quantity": "the adsorption energy, in eV", "methods_and_checks": ["Plane-wave PAW DFT on slabs in the DFT code, with no zero-point terms. A learned potential proposed the structures, r²SCAN+rVV10 converged them, and any other method is a single point on those. This sort of step hasn't been checked against measurements. Where 17 saddles from the same search were set against experiments, mostly for small molecules on silicon and metals, r²SCAN+rVV10's energy from the gas was off by 0.38 eV on average (70% of their mean size), and too low in 16. RPBE has no dispersion term, so can put a state that dispersion binds, as it does a large adsorbed molecule, far too high. The methods' agreement is therefore also counted without it."], "members": [{"member": "HBr", "note": "Its own record lists a doubt. Its path starts with one bond already parted, for which no saddle was located.", "r²SCAN+rVV10": -0.52, "HSE06-D3(BJ)": -0.54, "rev-vdW-DF2": -0.47, "RPBE": -0.03, "ωB97M-V": -0.44}, {"member": "HCl", "note": "Its own record lists a doubt. Its path starts with one bond already parted, for which no saddle was located.", "r²SCAN+rVV10": -0.54, "HSE06-D3(BJ)": -0.55, "rev-vdW-DF2": -0.44, "RPBE": -0.1, "ωB97M-V": -0.44}, {"member": "HF", "note": "Its own record lists a doubt.", "r²SCAN+rVV10": -0.99, "HSE06-D3(BJ)": -0.95, "rev-vdW-DF2": -0.9, "RPBE": -0.62, "ωB97M-V": -0.9}, {"member": "HI", "note": "Its own record lists a doubt. Its path starts with one bond already parted, for which no saddle was located.", "r²SCAN+rVV10": -0.47, "HSE06-D3(BJ)": -0.54, "rev-vdW-DF2": -0.42, "RPBE": 0.07, "ωB97M-V": -0.41}], "agreement": {"margin": 0.03, "all methods but RPBE": {"on_each_member's_sign": {"agree": 4, "disagree": 0}, "on_each_pair's_order": {"agree": 3, "disagree": 0, "too_close_to_tell": 3}}, "all methods": {"on_each_member's_sign": {"agree": 2, "disagree": 1, "too_close_to_tell": 1}, "on_each_pair's_order": {"agree": 3, "disagree": 0, "too_close_to_tell": 3}}, "HSE06-D3(BJ) against r²SCAN+rVV10": {"on_each_member's_sign": {"agree": 4, "disagree": 0}, "on_each_pair's_order": {"agree": 3, "disagree": 0, "too_close_to_tell": 3}, "mean_difference": -0.015, "mean_absolute_difference_as_percent_of_the_mean_size": 5.6, "mean_absolute_difference_in_changes_between_members_as_percent_of_their_mean_size": 21.5}, "rev-vdW-DF2 against r²SCAN+rVV10": {"on_each_member's_sign": {"agree": 4, "disagree": 0}, "on_each_pair's_order": {"agree": 4, "disagree": 0, "too_close_to_tell": 2}, "mean_difference": 0.0725, "mean_absolute_difference_as_percent_of_the_mean_size": 11.5, "mean_absolute_difference_in_changes_between_members_as_percent_of_their_mean_size": 12.0}, "ωB97M-V against r²SCAN+rVV10": {"on_each_member's_sign": {"agree": 4, "disagree": 0}, "on_each_pair's_order": {"agree": 3, "disagree": 0, "too_close_to_tell": 3}, "mean_difference": 0.0825, "mean_absolute_difference_as_percent_of_the_mean_size": 13.1, "mean_absolute_difference_in_changes_between_members_as_percent_of_their_mean_size": 8.2}, "RPBE against r²SCAN+rVV10": {"on_each_member's_sign": {"agree": 2, "disagree": 1, "too_close_to_tell": 1}, "on_each_pair's_order": {"agree": 5, "disagree": 0, "too_close_to_tell": 1}, "mean_difference": 0.46, "mean_absolute_difference_as_percent_of_the_mean_size": 73.0, "mean_absolute_difference_in_changes_between_members_as_percent_of_their_mean_size": 35.4}}}, {"quantity": "the reaction energy, in eV", "methods_and_checks": ["Plane-wave PAW DFT on slabs in the DFT code, with no zero-point terms. A learned potential proposed the structures, r²SCAN+rVV10 converged them, and any other method is a single point on those. This sort of step hasn't been checked against measurements. Where 17 saddles from the same search were set against experiments, mostly for small molecules on silicon and metals, r²SCAN+rVV10's energy from the gas was off by 0.38 eV on average (70% of their mean size), and too low in 16. RPBE has no dispersion term, so can put a state that dispersion binds, as it does a large adsorbed molecule, far too high. The methods' agreement is therefore also counted without it."], "members": [{"member": "HBr", "note": "Its own record lists a doubt. It's to the lowest product found, which is at another bond or site than the path. The path's own is -0.24 eV in r²SCAN+rVV10.", "r²SCAN+rVV10": -0.48, "HSE06-D3(BJ)": -0.64, "rev-vdW-DF2": -0.46, "RPBE": -0.5, "ωB97M-V": -0.5}, {"member": "HCl", "note": "Its own record lists a doubt.", "r²SCAN+rVV10": -0.45, "HSE06-D3(BJ)": -0.54, "rev-vdW-DF2": -0.41, "RPBE": -0.41, "ωB97M-V": -0.45}, {"member": "HF", "note": "Its own record lists a doubt. It's to the lowest product found, which is at another bond or site than the path. The path's own is -0.03 eV in r²SCAN+rVV10.", "r²SCAN+rVV10": -0.73, "HSE06-D3(BJ)": -0.68, "rev-vdW-DF2": -0.68, "RPBE": -0.76, "ωB97M-V": -0.7}, {"member": "HI", "note": "Its own record lists a doubt. It's to the lowest product found, which is at another bond or site than the path. The path's own is -0.09 eV in r²SCAN+rVV10.", "r²SCAN+rVV10": -0.41, "HSE06-D3(BJ)": -0.64, "rev-vdW-DF2": -0.39, "RPBE": -0.42, "ωB97M-V": -0.44}], "agreement": {"margin": 0.03, "all methods but RPBE": {"on_each_member's_sign": {"agree": 4, "disagree": 0}, "on_each_pair's_order": {"agree": 3, "disagree": 1, "too_close_to_tell": 2}}, "all methods": {"on_each_member's_sign": {"agree": 4, "disagree": 0}, "on_each_pair's_order": {"agree": 3, "disagree": 1, "too_close_to_tell": 2}}, "HSE06-D3(BJ) against r²SCAN+rVV10": {"on_each_member's_sign": {"agree": 4, "disagree": 0}, "on_each_pair's_order": {"agree": 3, "disagree": 1, "too_close_to_tell": 2}, "mean_difference": -0.108, "mean_absolute_difference_as_percent_of_the_mean_size": 25.6, "mean_absolute_difference_in_changes_between_members_as_percent_of_their_mean_size": 91.9}, "rev-vdW-DF2 against r²SCAN+rVV10": {"on_each_member's_sign": {"agree": 4, "disagree": 0}, "on_each_pair's_order": {"agree": 4, "disagree": 0, "too_close_to_tell": 2}, "mean_difference": 0.0325, "mean_absolute_difference_as_percent_of_the_mean_size": 6.3, "mean_absolute_difference_in_changes_between_members_as_percent_of_their_mean_size": 11.1}, "ωB97M-V against r²SCAN+rVV10": {"on_each_member's_sign": {"agree": 4, "disagree": 0}, "on_each_pair's_order": {"agree": 4, "disagree": 0, "too_close_to_tell": 2}, "mean_difference": -0.005, "mean_absolute_difference_as_percent_of_the_mean_size": 3.9, "mean_absolute_difference_in_changes_between_members_as_percent_of_their_mean_size": 20.2}, "RPBE against r²SCAN+rVV10": {"on_each_member's_sign": {"agree": 4, "disagree": 0}, "on_each_pair's_order": {"agree": 4, "disagree": 0, "too_close_to_tell": 2}, "mean_difference": -0.005, "mean_absolute_difference_as_percent_of_the_mean_size": 4.8, "mean_absolute_difference_in_changes_between_members_as_percent_of_their_mean_size": 22.2}}}]}